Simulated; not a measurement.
{"formula": "Cd3O2S", "space_group": "Cc", "property": "dielectric response", "method": {"name": "r²SCAN perturbation theory, at 0 K", "program": "our DFT code", "known_error": "In our tests against measurements, in r²SCAN, electronic permittivities of main-group and closed-shell compounds were typically 4% too high (65 crystals), and static ones under 20 were 4% off (85, mostly measured at room temperature)."}, "notes": ["In our tests on crystals that have gaps under 1.5 eV and no Pb or Bi, the electronic permittivity was up to 40% off.", "The indices and the reflectance, at normal incidence, hold well below the gap and above the vibrations, and the polarisability is by Clausius and Mossotti's relation. A single permittivity is a mean over directions, and the single index and the reflectance follow from the mean electronic permittivity. The principal indices are listed lowest first, and the birefringence is their spread.", "Tensors have x along a and y in the plane of a and b, and a Born tensor is that of the atom at its site's listed position, with a row for each direction of the field. An element's sites are numbered in the structure's order.", "The listed frequencies are harmonic, at Γ and transverse, with each degenerate set given once. Stability away from Γ wasn't calculated.", "The static permittivity is for a cell that keeps its shape, so it leaves out any part from a piezoelectric strain.", "The remaining notes are on the crystal's structure and ground state.", "The gap of an oxide of Zn, Cd, In or tetravalent Sn in r²SCAN is often half the real one."], "caution": "Some of these results are doubtful; see the notes after them.", "values": {"static_permittivity": 11.7, "electronic_permittivity": 6.55, "ionic_permittivity": 5.12, "refractive_index": 2.56, "principal_refractive_indices": [2.537, 2.538, 2.604], "birefringence": 0.067, "reflectance_below_the_gap": 0.192, "electronic_polarisability_Å3_per_formula_unit": 17.5, "static_permittivity_tensor": [[11.7, 0, -0.1], [0, 11.5, 0], [-0.1, 0, 11.8]], "electronic_permittivity_tensor": [[6.56, 0, -0.16], [0, 6.44, 0], [-0.16, 0, 6.66]], "born_charges_e": [{"site": "Cd1", "mean": 2.36, "tensor": [[2.36, 0.04, 0], [0.02, 2.37, 0.03], [-0.01, -0.02, 2.36]]}, {"site": "Cd2", "mean": 2.38, "tensor": [[2.41, 0.03, 0.04], [-0.02, 2.36, -0.12], [0.03, 0, 2.39]]}, {"site": "Cd3", "mean": 2.29, "tensor": [[2.29, -0.01, -0.02], [-0.03, 2.37, -0.06], [0.01, -0.04, 2.2]]}, {"site": "O1", "mean": -2.51, "tensor": [[-2.47, -0.17, -0.01], [0.12, -2.56, 0.09], [0, -0.18, -2.48]]}, {"site": "O2", "mean": -2.5, "tensor": [[-2.56, -0.15, -0.01], [0.15, -2.46, 0.03], [-0.03, -0.02, -2.47]]}, {"site": "S", "mean": -2.03, "tensor": [[-2.01, 0.03, 0], [0.03, -2.08, 0.06], [0, -0.1, -2.0]]}], "infrared_active_frequencies_cm-1": [40, 46, 56, 59, 72, 74, 91, 93, 95, 101, 131, 134, 165, 171, 172, 238, 248, 256, 264, 277, 284, 349, 372, 374, 379, 391, 399, 401, 416, 426, 432, 439, 449], "permittivity_that_each_adds": [0.0, 0.0, 0.0, 0.0, 0.01, 0.0, 0.01, 0.04, 0.01, 0.01, 0.0, 0.02, 0.01, 0.01, 0.02, 0.93, 0.63, 1.0, 0.36, 0.08, 0.0, 0.69, 0.41, 0.59, 0.0, 0.08, 0.02, 0.11, 0.0, 0.02, 0.04, 0.03, 0.0], "other_optical_frequencies_cm-1": [], "highest_polar_longitudinal_frequency_cm-1": 457}, "structure": {"cell": {"a": 6.493, "b": 11.371, "c": 6.449, "beta": 108.76}, "sites": [["Cd", "4a", 0, 0.0804, 0], ["Cd", "4a", 0.0561, 0.2263, 0.5059], ["Cd", "4a", 0.0568, 0.3956, 0.0427], ["O", "4a", 0.4116, 0.2587, 0.6427], ["O", "4a", 0.4101, 0.4185, 0.1387], ["S", "4a", 0.4112, 0.0903, 0.1324]], "relaxed_in": "r²SCAN", "starting_structure": "a calculated one from the Alexandria database"}, "ground_state": {"method": "r²SCAN", "program": "our DFT code", "energy_above_hull_meV_per_atom": 88, "magnetic_order": "none"}, "repeats": [{"of": "the dielectric response", "report": ["The electronic permittivity wasn't repeated. In r²SCAN the least direct gap is only 0.42 eV, and under 1 eV VASP's response needs more k-points than we give it time for. The repeat of the ions' part gave nothing.", "The Born charges weren't repeated either, so only the lowest and highest transverse frequencies count as repeated.", "VASP calculated the vibrations at Γ from displacements in r²SCAN, for the crystal as our DFT code relaxed it.", "Optical vibrations at Γ run from 40 to 448 cm⁻¹, and number 33. The lowest one's kinetic energy is 86% Cd and 10% S, and the highest one's 98% O. In a polar crystal these are the transverse frequencies."], "run_times": {"this_calculation": ["Our DFT code, r²SCAN DFPT Γ-point phonons with their ground state, 2 runs (12 atoms): 86 s (192 k-points) and 5.8 min (9×9×9 k-mesh) on 16 vCPUs (AMD EPYC)."]}}], "notes_on_the_results": {"notes": ["The k-mesh may be coarse for the vibrations. It wasn't refined further, since a small error in their forces would change the static permittivity by under 4%.", "The least direct gap is only 0.42 eV in r²SCAN, whose gaps are usually too narrow, so the electronic permittivity and the figures that follow from it may be too large. In our tests r²SCAN's ε∞ was 7% above measurement in GaAs, but 29% in Cu₂O, whose band edge has d states.", "Of the 5.12 that the ions add to the mean permittivity, 1.00 comes from the vibration at 256 cm⁻¹ (kinetic energy 77% S and 16% Cd), 0.93 from that at 238 cm⁻¹ (78% S and 18% Cd) and 0.69 from that at 349 cm⁻¹ (85% O). The polar vibrations' mean frequency, weighted by what each adds and taken over inverse squares, is 278 cm⁻¹. That leaves out those under 134 cm⁻¹, which together add only 0.08.", "The lowest optical vibration's kinetic energy is 86% Cd and 10% S, and the highest one's 98% O."]}, "run_times": {"this_property": ["Our DFT code, r²SCAN DFPT Γ-point phonons, permittivity and Born charges with their ground state (12 atoms, 192 k-points, further k-points of its own for the field's response): 6.4 min on 16 vCPUs (Intel Xeon)."]}}